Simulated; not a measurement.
{"series": "cyclo[CCCH2CH2CCCH2CH2]* + O* → cyclo[CCCH2CH2CCCH2CH]* + OH*, on the clean faces of conductors", "what_changes": "the face", "about": "These values are gathered from the members' own records, and the series may have further members that aren't given here. A pair of members is compared in the methods that have both. The methods disagree on it if two put it in opposite orders, each by more than any stated margin, and it's otherwise too close to tell if one is within that margin. Signs are counted likewise. A percentage is null where the mean size is within the margin. Agreement between methods doesn't show that they're right.", "quantities": [{"quantity": "the reaction's energy, in eV", "methods_and_checks": ["Plane-wave PAW DFT. rev-vdW-DF2 made the structures and vibrations, from starts that learned potentials proposed, and r²SCAN+rVV10, optB88-vdW and RPBE are single points on those structures. optB88-vdW is close kin to rev-vdW-DF2, so their agreement shows little, and RPBE has no dispersion, so it binds large fragments too weakly. A star marks what is adsorbed. Each fragment is alone in its cell on a clean face, where a film that grows is crowded and rough. Energies are electronic, with no zero-point energy unless they say so. Against 9 binding energies of H, O and small molecules on Ru, Rh and Ir, derived from measurements, the mean absolute error was 0.33 eV (29% of the mean size) in rev-vdW-DF2, 0.49 (43%) in r²SCAN+rVV10, 0.33 (29%) in optB88-vdW and 0.29 (25%) in RPBE. In rev-vdW-DF2, all of them were too strong. RPBE's error is mostly that of NH₃ and two alkanes, which it binds too weakly or not at all. In rev-vdW-DF2, 7 differences between them of over 0.2 eV (0.61 on average) were 25% off, and 100% had the right sign. So rev-vdW-DF2 missed our pass mark (0.2 eV and 25%, with differences under 50% off and 85% right in sign). Trends between faces are barely tested. No measured case had a halogen, a precursor or a large ligand, or was on Mo or a compound."], "members": [{"member": "Ir(100)", "rev-vdW-DF2": -0.2, "r²SCAN+rVV10": -0.32, "optB88-vdW": -0.14, "RPBE": -0.16}, {"member": "Ir(211)", "rev-vdW-DF2": -0.2, "r²SCAN+rVV10": -0.24, "optB88-vdW": -0.14, "RPBE": -0.11}], "agreement": {"margin": 0.05, "all methods but RPBE": {"on_each_member's_sign": {"agree": 2, "disagree": 0}, "on_each_pair's_order": {"agree": 0, "disagree": 0, "too_close_to_tell": 1}}, "all methods": {"on_each_member's_sign": {"agree": 2, "disagree": 0}, "on_each_pair's_order": {"agree": 0, "disagree": 0, "too_close_to_tell": 1}}, "r²SCAN+rVV10 against rev-vdW-DF2": {"on_each_member's_sign": {"agree": 2, "disagree": 0}, "on_each_pair's_order": {"agree": 0, "disagree": 0, "too_close_to_tell": 1}, "mean_difference": -0.08, "mean_absolute_difference_as_percent_of_the_mean_size": 40.0, "mean_absolute_difference_in_changes_between_members_as_percent_of_their_mean_size": null}, "optB88-vdW against rev-vdW-DF2": {"on_each_member's_sign": {"agree": 2, "disagree": 0}, "on_each_pair's_order": {"agree": 0, "disagree": 0, "too_close_to_tell": 1}, "mean_difference": 0.06, "mean_absolute_difference_as_percent_of_the_mean_size": 30.0, "mean_absolute_difference_in_changes_between_members_as_percent_of_their_mean_size": null}, "RPBE against rev-vdW-DF2": {"on_each_member's_sign": {"agree": 2, "disagree": 0}, "on_each_pair's_order": {"agree": 0, "disagree": 0, "too_close_to_tell": 1}, "mean_difference": 0.065, "mean_absolute_difference_as_percent_of_the_mean_size": 32.5, "mean_absolute_difference_in_changes_between_members_as_percent_of_their_mean_size": null}}}, {"quantity": "the barrier, as the rise from the reactants to the highest of them, the top and the products, in eV", "methods_and_checks": ["Plane-wave PAW DFT. rev-vdW-DF2 made the structures and vibrations, from starts that learned potentials proposed, and r²SCAN+rVV10, optB88-vdW and RPBE are single points on those structures. optB88-vdW is close kin to rev-vdW-DF2, so their agreement shows little, and RPBE has no dispersion, so it binds large fragments too weakly. A star marks what is adsorbed. Each fragment is alone in its cell on a clean face, where a film that grows is crowded and rough. Energies are electronic, with no zero-point energy unless they say so. Against 15 barriers of small molecules on Ru, Rh, Ir and NiAl, derived from measurements (three are those of functionals that match molecular beams, one of them RPBE), the mean absolute error was 0.41 eV (46% of the mean size) in rev-vdW-DF2, 0.50 (55%) in r²SCAN+rVV10, 0.35 (39%) in optB88-vdW and 0.16 (18%) in RPBE. On average rev-vdW-DF2 put the 7 from the gas 0.56 eV (77%) too low, the 5 splittings on the surface 0.29 eV (31%) too low and the 3 recombinations 0.28 eV (22%) too high. In rev-vdW-DF2, 29 differences between them of over 0.2 eV (0.87 on average) were 58% off, and 86% had the right sign. So rev-vdW-DF2 missed our pass mark (0.2 eV and 25%, with differences under 50% off and 85% right in sign). RPBE met it. Trends between faces are barely tested. No measured case had a halogen, a precursor or a large ligand, or was on Mo or a silicide."], "members": [{"member": "Ir(100)", "rev-vdW-DF2": 1.04, "r²SCAN+rVV10": 1.1, "optB88-vdW": 1.11, "RPBE": 1.16}, {"member": "Ir(211)", "rev-vdW-DF2": 1.6, "r²SCAN+rVV10": 1.69, "optB88-vdW": 1.66, "RPBE": 1.76}], "agreement": {"margin": 0.05, "all methods but RPBE": {"on_each_member's_sign": {"agree": 2, "disagree": 0}, "on_each_pair's_order": {"agree": 1, "disagree": 0}}, "all methods": {"on_each_member's_sign": {"agree": 2, "disagree": 0}, "on_each_pair's_order": {"agree": 1, "disagree": 0}}, "r²SCAN+rVV10 against rev-vdW-DF2": {"on_each_member's_sign": {"agree": 2, "disagree": 0}, "on_each_pair's_order": {"agree": 1, "disagree": 0}, "mean_difference": 0.075, "mean_absolute_difference_as_percent_of_the_mean_size": 5.7, "mean_absolute_difference_in_changes_between_members_as_percent_of_their_mean_size": 5.4}, "optB88-vdW against rev-vdW-DF2": {"on_each_member's_sign": {"agree": 2, "disagree": 0}, "on_each_pair's_order": {"agree": 1, "disagree": 0}, "mean_difference": 0.065, "mean_absolute_difference_as_percent_of_the_mean_size": 4.9, "mean_absolute_difference_in_changes_between_members_as_percent_of_their_mean_size": 1.8}, "RPBE against rev-vdW-DF2": {"on_each_member's_sign": {"agree": 2, "disagree": 0}, "on_each_pair's_order": {"agree": 1, "disagree": 0}, "mean_difference": 0.14, "mean_absolute_difference_as_percent_of_the_mean_size": 10.6, "mean_absolute_difference_in_changes_between_members_as_percent_of_their_mean_size": 7.1}}}]}